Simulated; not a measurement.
{"conductor": "NiSi2 (fluorite)", "space_group": "Fm-3m (225)", "shape": "a free-standing (111) film with both faces ending in Si that, as cut, lies 0.78 Å above the next layer, of Ni", "atoms_in_the_bare_cut's_repeat": "Ni4Si8", "nominal_thickness_nm_at_r²SCAN's_lattice": 1.24, "series": ["The (111) films of NiSi2 (fluorite) with both faces ending in Si that, as cut, lies 0.78 Å above the next layer, of Ni", "Conductors' bare films of about 1.15 nm in thickness"], "about": "The ballistic conductance counts the channels that are open along the current, with the atoms at rest. It's the most that this perfect periodic structure could pass, with ideal contacts, and isn't a resistivity: a real line conducts far less once it's longer than a mean free path, and roughness can scatter its surface's states most.", "method": "Plane-wave PAW DFT in VASP, in r²SCAN, PBEsol and RPBE, at 450 eV, with the datasets Si and Ni, about 15 Å of vacuum and no dipole correction. The structure is r²SCAN's, and in PBEsol and RPBE it's scaled evenly to that method's own bulk volume, without being relaxed again. The self-consistent run, which gives the work function, has a Gaussian smearing of 0.06 eV, and k-points that span 60 Å or more. In its fixed potential we took the bands and their slopes at 625 k-points in r²SCAN, on a mesh that is 3 times as fine near the Fermi level. Our own script then continued each level linearly across its cell of that mesh, found the chemical potential at 300 K, and averaged the number of open channels over the electrons' energies. The bulk's values are calculated likewise, along the same direction. The nominal thickness is that of a layer that holds the conductor's atoms at the bulk's mean volume for an atom. The excess energy is at 0 K, over as much of the bulk crystal as its atoms make. 1 fΩ m² is 10⁻¹⁵ Ω m², and one quantum is 77.5 µS.", "structure_found_by": "It's a flat cut through the crystal. It keeps r²SCAN's bulk lattice along its plane, in the shortest repeat. PBEsol relaxed all its atoms, both as cut and from a shaken start with no symmetry. The shaken one ended no lower, to within 5 meV, so r²SCAN then relaxed the other. Longer repeats and other packings weren't searched, so it needn't be the lowest form, and a real film might reconstruct or break up. r²SCAN's relaxation has 0.1 eV of smearing, and k-points that span 40 Å or more. With those it also tried a start with parallel moments and one with mixed signs. No moment of 0.1 μB stayed that lowers the cell by 3 meV, so the final runs start with no spin.", "tests": "Our sums gave free electrons' exact conductance within 1% in one, two and three dimensions, but they can miscount at a node or a small gap, usually upwards, unless the mesh there is very fine. Several metals' bulk conductances are within about 1% of those that a second code, our DFT code, gave by another method, and CoSi's and CuAl2's within 3%. A finer mesh moved most tested bulks' by at most about 1%. In seven films, of Cu, Ru, Mo, NiAl, MoP, CoSi and NbAs, a cutoff of 600 eV, 5 Å more vacuum, denser k-points or a finer mesh for the bands moved r²SCAN's conductance by at most 1.1%, its excess energy by 0.4% and its work function by 0.03 eV (0.7%). ", "lab_check": "The conductance hasn't been checked against measurements. The work functions missed our check, on 24 clean faces of ten elements, in films of 1.5 nm or more, against Derry, Kern and Worth's recommended values (as arXiv:1902.07811 quotes them). On average r²SCAN's were 0.28 eV (5.9%) off, PBEsol's 0.20 eV (4.2%) and RPBE's 0.41 eV (8.7%), mostly too low, where our mark was 5%. Their changes between faces were 38 to 43% off, against a mark of 35%, though about 89% had the right sign.", "results": {"r²SCAN": {"ballistic_conductance_along": {"[10-1]": {"in_quanta_of_2e2_over_h_per_nm_of_width": 7.86, "per_area_of_the_cross_section_per_fOhm_m2": 0.49, "the_bulk's_per_fOhm_m2": 0.551, "over_the_bulk's": 0.888, "quanta_with_the_chemical_potential_shifted_by_eV": {"-0.2": 5.89, "-0.1": 6.32, "+0.1": 9.66, "+0.2": 10.0}, "conductivity_over_the_bulk's_if_all_states_had_one_lifetime": 0.886}, "[1-21]": {"in_quanta_of_2e2_over_h_per_nm_of_width": 8.04, "per_area_of_the_cross_section_per_fOhm_m2": 0.501, "the_bulk's_per_fOhm_m2": 0.572, "over_the_bulk's": 0.877, "quanta_with_the_chemical_potential_shifted_by_eV": {"-0.2": 6.08, "-0.1": 6.52, "+0.1": 9.79, "+0.2": 10.1}, "conductivity_over_the_bulk's_if_all_states_had_one_lifetime": 0.886}}, "density_of_states_at_the_chemical_potential_per_eV_and_atom_of_the_conductor": 0.297, "the_bulk's_density_of_states": 0.272, "work_function_eV": 4.64, "excess_energy_eV_per_atom": 0.147, "excess_energy_per_nominal_surface_J_m2": 1.13}, "PBEsol": {"lengths_scaled_by": 1.0016, "ballistic_conductance_along": {"[10-1]": {"in_quanta_of_2e2_over_h_per_nm_of_width": 8.71, "per_area_of_the_cross_section_per_fOhm_m2": 0.542, "the_bulk's_per_fOhm_m2": 0.584, "over_the_bulk's": 0.929, "quanta_with_the_chemical_potential_shifted_by_eV": {"-0.2": 6.4, "-0.1": 6.74, "+0.1": 10.2, "+0.2": 10.0}, "conductivity_over_the_bulk's_if_all_states_had_one_lifetime": 0.854}, "[1-21]": {"in_quanta_of_2e2_over_h_per_nm_of_width": 8.88, "per_area_of_the_cross_section_per_fOhm_m2": 0.553, "the_bulk's_per_fOhm_m2": 0.608, "over_the_bulk's": 0.908, "quanta_with_the_chemical_potential_shifted_by_eV": {"-0.2": 6.6, "-0.1": 6.95, "+0.1": 10.3, "+0.2": 10.1}, "conductivity_over_the_bulk's_if_all_states_had_one_lifetime": 0.854}}, "density_of_states_at_the_chemical_potential_per_eV_and_atom_of_the_conductor": 0.357, "the_bulk's_density_of_states": 0.29, "work_function_eV": 4.58, "excess_energy_eV_per_atom": 0.16, "excess_energy_per_nominal_surface_J_m2": 1.22}, "RPBE": {"lengths_scaled_by": 1.0172, "ballistic_conductance_along": {"[10-1]": {"in_quanta_of_2e2_over_h_per_nm_of_width": 9.21, "per_area_of_the_cross_section_per_fOhm_m2": 0.564, "the_bulk's_per_fOhm_m2": 0.595, "over_the_bulk's": 0.948, "quanta_with_the_chemical_potential_shifted_by_eV": {"-0.2": 6.46, "-0.1": 7.08, "+0.1": 10.0, "+0.2": 9.88}, "conductivity_over_the_bulk's_if_all_states_had_one_lifetime": 0.807}, "[1-21]": {"in_quanta_of_2e2_over_h_per_nm_of_width": 9.33, "per_area_of_the_cross_section_per_fOhm_m2": 0.572, "the_bulk's_per_fOhm_m2": 0.62, "over_the_bulk's": 0.921, "quanta_with_the_chemical_potential_shifted_by_eV": {"-0.2": 6.66, "-0.1": 7.27, "+0.1": 10.1, "+0.2": 9.91}, "conductivity_over_the_bulk's_if_all_states_had_one_lifetime": 0.807}}, "density_of_states_at_the_chemical_potential_per_eV_and_atom_of_the_conductor": 0.393, "the_bulk's_density_of_states": 0.3, "work_function_eV": 4.5, "excess_energy_eV_per_atom": 0.12, "excess_energy_per_nominal_surface_J_m2": 0.88}}, "agreement_on_the_conductance_per_area": {"[10-1]": {"range_across_methods_as_percent_of_their_mean": 14, "it_is": "below the bulk's in every method"}, "[1-21]": {"range_across_methods_as_percent_of_their_mean": 13, "it_is": "below the bulk's in every method"}}, "inside_the_film": {"about": "In r²SCAN. The shares of the conductance along [10-1] weigh each state by its projections on the atoms' spheres, which favour d orbitals.", "layers": 12, "spacings_of_the_top_layers_in_the_bulk_and_here_A": [[0.777, 0.708], [0.777, 0.697], [1.554, 1.585]], "percent_of_the_conductance_by_layer_from_the_top": [["Si", 7.4], ["Ni", 17.1], ["Si", 2.8], ["Si", 3.7], ["Ni", 14.8], ["Si", 4.1], ["Si", 4.1], ["Ni", 14.8], ["Si", 3.7], ["Si", 2.8], ["Ni", 17.1], ["Si", 7.4]]}, "structure_in_r²SCAN": {"repeat_A": [[3.8064, 0.0, 0.0], [1.9032, 3.2965, 0.0]], "currents'_directions": {"[10-1]": [1.0, 0.0, 0.0], "[1-21]": [0.0, -1.0, 0.0]}, "atoms_A": [["Si", 3.806, 2.198, 7.621], ["Ni", 1.903, 1.099, 8.328], ["Si", 0.0, 0.0, 9.026], ["Si", 1.903, 1.099, 10.61], ["Ni", 0.0, 0.0, 11.393], ["Si", 3.806, 2.198, 12.18], ["Si", 0.0, 0.0, 13.72], ["Ni", 3.806, 2.198, 14.507], ["Si", 1.903, 1.099, 15.29], ["Si", 3.806, 2.198, 16.874], ["Ni", 1.903, 1.099, 17.572], ["Si", 0.0, 0.0, 18.279]]}, "run_times": ["r²SCAN relaxation of a bulk crystal, in VASP, 2 runs (3 atoms): 15 to 37 s each on 16 vCPUs (Intel Xeon).", "r²SCAN bands of a bulk crystal, in VASP (3 atoms): 272 s on 32 vCPUs (AMD EPYC).", "PBEsol relaxation of a bulk crystal, in VASP, 2 runs (3 atoms): 10 to 131 s each on 16 vCPUs (AMD EPYC, Intel Xeon).", "PBEsol bands of a bulk crystal, in VASP (3 atoms): 109 s on 32 vCPUs (AMD EPYC).", "RPBE relaxation of a bulk crystal, in VASP, 2 runs (3 atoms): 12 to 18 s each on 16 vCPUs (AMD EPYC).", "RPBE bands of a bulk crystal, in VASP (3 atoms): 127 s on 32 vCPUs (AMD EPYC).", "PBEsol relaxation of a film, in VASP, 2 runs (12 atoms): 81 to 299 s each on 16 vCPUs (AMD EPYC).", "r²SCAN relaxation of a film, in VASP (12 atoms): 472 s on 16 vCPUs (AMD EPYC).", "r²SCAN single point of a film, in VASP, 2 runs (12 atoms): 277 to 383 s each on 16 vCPUs (AMD EPYC).", "r²SCAN bands of a film, in VASP (12 atoms): 2,722 s on 16 vCPUs (AMD EPYC).", "r²SCAN single point of a bulk crystal, in VASP (3 atoms): 130 s on 16 vCPUs (AMD EPYC).", "PBEsol bands of a film, in VASP (12 atoms): 1,003 s on 16 vCPUs (AMD EPYC).", "PBEsol single point of a bulk crystal, in VASP (3 atoms): 58 s on 16 vCPUs (AMD EPYC).", "RPBE bands of a film, in VASP (12 atoms): 1,250 s on 16 vCPUs (AMD EPYC).", "RPBE single point of a bulk crystal, in VASP (3 atoms): 33 s on 16 vCPUs (Intel Xeon)."]}